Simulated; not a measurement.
{"formula": "Ca2HfRh5Si2", "space_group": "P4/mbm", "property": "plasma frequency and Fermi velocity", "method": {"name": "r²SCAN", "program": "The DFT code and BoltzTraP2 26.3.1", "known_error": "In our tests on 28 metals, its plasma frequencies missed the measured ones by 13% in the median and were mostly too high, most of all in the magnets Fe and FeSn, at 1.7 and 2.6 times the measured."}, "notes": ["BoltzTraP2 interpolated the bands from 189 irreducible k-points. The sums over the Fermi surface are at 300 K, without spin–orbit coupling. The plasma frequency is Drude's, unscreened. All electrons are taken to have one mean free path λ, which isn't calculated. Correlations that make electrons heavier are left out."], "structure": {"cell": {"a": 9.996, "c": 3.318}, "sites": [["Ca", "4g", 0.174, 0.674, 0], ["Hf", "2a", 0, 0, 0], ["Rh", "2c", 0, 0.5, 0.5], ["Rh", "8j", 0.069, 0.2146, 0.5], ["Si", "4g", 0.3765, 0.8765, 0]], "relaxed_in": "r²SCAN", "starting_structure": "a calculated one from the Alexandria database"}, "values": {"plasma_frequency_eV": 3.65, "rms_fermi_velocity_1e5_m_per_s": 5.67, "resistivity_times_mean_free_path_1e-16_ohm_m2": 21.6, "lowest_plasma_frequency_eV": 2.25, "highest_plasma_frequency_eV": 5.48, "resistivity_times_mean_free_path_along_best_axis_1e-16_ohm_m2": 9.62, "resistivity_times_mean_free_path_along_worst_axis_1e-16_ohm_m2": 56.7}, "ground_state": {"method": "r²SCAN", "program": "dft", "energy_above_hull_meV_per_atom": 30, "magnetic_order": "none"}, "notes_on_the_results": {"notes": ["The plasma frequency is 2.25 eV in the ab plane and 5.48 along c, with a root mean square of 3.65. On their own k-mesh, these sums have 0.26 states per eV and atom at the Fermi level.", "The resistivity times λ is 56.7 × 10⁻¹⁶ Ω m² in the ab plane and 9.62 along c, with a harmonic mean of 21.6."]}, "run_times": {"this_property": ["r²SCAN single point with band energies, 5 runs (20 atoms, 144 k-points): from 15 s (bands at 84 k-points) to 54 s (bands at 320 k-points) on 16 vCPUs, summing to 2.4 min.", "BoltzTraP2, band interpolation and Boltzmann transport, 3 runs (20 atoms, 12 bands): from 5 s (84 irreducible k-points) to 6 s (36 irreducible k-points) on 4 vCPUs (Intel Xeon), summing to 16 s.", "Together these used 40 vCPU-minutes."]}}